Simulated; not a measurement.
{"formula": "HoAlF6", "space_group": "Fm-3m", "property": "refractive index and optical absorption", "method": {"name": "r²SCAN by independent particles, moved to HSE06's gap, without excitons, local fields, phonons or spin–orbit coupling", "program": "our DFT code", "known_error": "We have no test with 4f electrons held in the core, and in our tests on 54 other crystals with direct gaps over 1.2 eV, it missed the refractive index measured below the gap by 3% on average."}, "notes": ["The 4f electrons of Ho are held in the core, so every transition from or to them is missing, and the real crystal can absorb light below these onsets.", "The onsets rest on HSE06's gap, which is too narrow in such halides, and leave out excitons, which lower a real edge and so take back part of that error. In our tests on five, that gap lay from 1.5 eV under the measured edge of absorption to 0.3 above it.", "The remaining notes are on the crystal's structure and ground state.", "Ho is calculated as trivalent, with its 4f electrons held in the core, so their moment and levels are left out. Its PAW file is pslibrary's, regenerated with an added f projector that was set by agreement with VASP.", "The gap in r²SCAN is usually too narrow, but the 4f levels that are left out, above all Pr's and Tb's, can really lie inside a wide gap, and make the real one narrower still."], "structure": {"cell": {"a": 7.915}, "sites": [["Ho", "4a", 0, 0, 0], ["Al", "4b", 0.5, 0.5, 0.5], ["F", "24e", 0.272, 0, 0]], "relaxed_in": "r²SCAN", "starting_structure": "a calculated one from the Alexandria database"}, "values": {"refractive_index_at_long_wavelengths": 1.36, "electronic_permittivity": 1.86, "refractive_index_at_589_nm": 1.37, "abbe_number": 110, "onset_of_direct_absorption_at_1_per_μm_eV": 10.2, "onset_above_band_gap_eV": 0.66, "onset_of_direct_absorption_at_10_per_μm_eV": 10.79, "direct_absorption_at_589_nm_per_μm": 0, "efficiency_of_an_ideal_solar_cell_0.5_μm_thick_by_direct_absorption_percent": 0.0}, "ground_state": {"method": "r²SCAN", "program": "our DFT code", "energy_above_hull_meV_per_atom": 48, "magnetic_order_without_4f_moments": "none"}, "notes_on_the_results": {"notes": ["Every transition is moved up by 1.41 eV, which makes the least direct gap 9.54 eV, as in HSE06. That is also its band gap.", "The transition across r²SCAN's least direct gap, at Γ, is forbidden or nearly so: its Kane energy 2|p|²/m is under 0.01 eV. The first transition at that point whose mean Kane energy is 1 eV or more lies 0.67 eV higher.", "Direct absorption that is under 1 per μm, but can still matter in a thick piece, begins at the least direct gap of 9.54 eV.", "Up to 17 eV, the mean ε₂, smoothed by 0.1 eV, has peaks of 2.8 at 11.7 eV, 1.6 at 13.0 eV and 2.1 at 15.9 eV."]}, "run_times": {"this_property": ["Our DFT code, HSE06 single point (8 atoms, 4×4×4 k-mesh): 13 s on 16 vCPUs (Intel Xeon).", "Our DFT code, r²SCAN single point with independent-particle optics (8 atoms, 5×5×5 k-mesh, 65 bands, k·p interpolation between the k-points): 13 s on 4 vCPUs (Intel Xeon).", "Our DFT code, r²SCAN single point with independent-particle optics (8 atoms, 5×5×5 k-mesh, 1 k-point for the optics, 27 empty bands): 5 s on 4 vCPUs (Intel Xeon).", "Together these used 4.7 vCPU-minutes."]}}